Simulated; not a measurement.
{"formula": "BaPu2O4", "space_group": "Fd-3m", "property": "electric field gradients and quadrupole couplings", "method": {"name": "r²SCAN+U (U = 1 eV on Pu)", "program": "dft", "known_error": "In our tests on 74 crystals, none a known magnet or with a U, 83 quadrupole couplings lay typically 10% from the measured ones, but small ones can be far off, and in four salts with nearly degenerate d orbitals Fe's Mössbauer splittings were mostly 1.6 to 3 times too large."}, "notes": ["The gradients are for atoms at rest. Vzz is the tensor's principal value of largest size. A coupling is the size of eQVzz/h, for the isotope's tabulated quadrupole moment Q (Stone, IAEA, INDC(NDS)-0833, 2021).", "Spin–orbit coupling is left out, which can move the gradients at and beside Pu. In our tests it moved some heavy elements' by next to nothing, and Bi's in Bi₂Se₃ by over half.", "The gradients are those of the magnetic state, whose order, uneven filling of the orbitals or slight distortion can give a site a gradient or an asymmetry that the structure's symmetry forbids. Where it makes a site's atoms differ, the largest is given. An NQR line leaves out the hyperfine field of that order, which would split it.", "The remaining notes are on the crystal's structure and ground state.", "With spin–orbit coupling a gap in r²SCAN+U is usually too narrow, so it needn't be nearer the real one than the gap without.", "r²SCAN+U can choose the wrong magnetic order, or give one to a crystal that really has none."], "caution": "The crystal's structure or ground state is in some doubt; see the notes after the results.", "values": {"sites": {"Ba": {"Vzz_1e21_V_per_m2": 0.0}, "Pu": {"Vzz_1e21_V_per_m2": null}, "O": {"Vzz_1e21_V_per_m2": -0.77, "asymmetry": 0.0, "Vzz_axis": "along ⟨111⟩ (towards a neighbouring Ba)", "isotope": "17O", "quadrupole_coupling_size_MHz": 0.479, "highest_NQR_line_MHz": 0.144}}}, "structure": {"origin_choice": 2, "cell": {"a": 10.278}, "sites": [["Ba", "8a", 0.125, 0.125, 0.125], ["Pu", "16d", 0.5, 0.5, 0.5], ["O", "32e", 0.2697, 0.2697, 0.2697]], "relaxed_in": "r²SCAN+U (U = 1 eV on Pu)", "starting_structure": "a calculated one from the Open Quantum Materials Database"}, "ground_state": {"method": "r²SCAN+U", "program": "dft", "energy_above_hull_meV_per_atom": 0, "magnetic_order": "ferromagnetic"}, "notes_on_the_results": {"notes": ["In 10²¹ V/m², Vzz comes out as −25.5 (asymmetry 0.00) at Pu. That isn't given as a value, since the f shell may be partly filled, and this calculation can't be relied on for which of its orbitals are filled.", "Among the atoms of O, Vzz lies along 4 different directions.", "By Löwdin's projections, O's p orbital along the axis of Vzz holds 1.64 electrons, and the two across it 1.63 each on average. These counts move charge from anions to cations, so they compare only between sites with like neighbours, and to about 0.03 electron. In our tests an imbalance of under 0.2 electron followed the gradient poorly.", "The remaining notes are on the crystal's structure and ground state.", "The ground state's moments on plutonium are the spins alone, without the orbital moments that spin–orbit coupling brings. The real moments on plutonium, and their order, may be quite different, or they may vanish.", "The electrons with a U may settle in several states, and this is the lowest that a search found in this cell."]}, "run_times": {"this_property": ["r²SCAN+U single point with electric field gradients (14 atoms, 6×6×6 k-mesh, spin-polarised): 57 s on 4 vCPUs (Intel Xeon).", "r²SCAN+U single point (14 atoms, 6×6×6 k-mesh, spin-polarised): 60 s on 4 vCPUs (Intel Xeon).", "Together these used 7.8 vCPU-minutes."]}}